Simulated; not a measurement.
{"series": "On surfaces of Al₂O₃ that end in a halide, a metal atom takes 2 C₂H₅ in exchange for the surface's halide", "what_changes": "the face or the site", "about": "These values are gathered from the members' own records, and the series may have further members that aren't given here. A pair of members is compared in the methods that have both. The methods disagree on it if two put it in opposite orders, each by more than any stated margin, and it's otherwise too close to tell if one is within that margin. Signs are counted likewise. A percentage is null where the mean size is within the margin. Agreement between methods doesn't show that they're right.", "quantities": [{"quantity": "the energy to take up the last ligand from its acid, in eV", "methods_and_checks": ["A model of a step in thermal atomic layer etching. Materials and reagents are varied systematically, so this pair needn't be a known or workable etch. Each value is the energy of its equation's right side less the left, so a large positive one is a very unfavourable step. What isn't in square brackets is a gas. Each gas is the one written molecule, though some would condense or form dimers, as those of Al and Ga do strongly. Plane-wave PAW DFT, with no zero-point terms. Learned potentials proposed the structures, r²SCAN+rVV10 converged them, and any other method is a single point on those. RPBE has no dispersion term, so can put a state that dispersion binds, as it does a large adsorbed molecule, far too high. This sort missed our check against the temperatures at which chlorosilanes and TiCl₄ begin to etch fluoride powders, which tests only an order. Over 17 cases, the energy of an atom's whole removal from one flat face in r²SCAN+rVV10 put 28 of 38 like pairs (74%) in the measured order, where the mark was 75% and chance gives 50%. Those cases rest on seven slabs, and no other ligand or sort of surface was tested. With two or more ligands on the atom, one search alone can miss a far lower form. "], "members": [{"member": "amorphous Al₂O₃ with 7.2 F per nm²", "note": "[Al with 1 C₂H₅] + C₂H₆ → [Al with 2 C₂H₅] + HF. With 1 C₂H₅, the Al atom has moved 2.9 Å from its site. With 2 C₂H₅, the Al atom has moved 2.7 Å from its site. By a learned potential, the surface with 2 C₂H₅ on its Al atom and 2 F fewer is metastable by about 0.3 eV. The whole face can rebuild to a lower form. Its own record lists a doubt.", "r²SCAN+rVV10": 2.57, "HSE06-D3(BJ)": 2.38, "rev-vdW-DF2": 2.53, "RPBE": 2.76, "ωB97M-V": 2.5}, {"member": "fluorinated α-Al₂O₃(0001), with 10.2 F per nm²", "note": "[Al with 1 C₂H₅] + C₂H₆ → [Al with 2 C₂H₅] + HF. It starts from a rebuilt surface, 0.97 eV below the prepared one in r²SCAN+rVV10, in which the Al atom has moved 5.5 Å and has 3 F and 3 O as neighbours. With 1 C₂H₅, 1 of the surface's own F has gone to a new site, and that state's energy includes this, on which the methods can differ much. With 2 C₂H₅, the Al atom has moved 2.1 Å from its place in the rebuilt surface. By a learned potential, the surface with 2 C₂H₅ on its Al atom and 2 F fewer is metastable by about 1.4 eV. Its own record lists a doubt.", "r²SCAN+rVV10": 3.07, "HSE06-D3(BJ)": 2.87, "rev-vdW-DF2": 2.93, "RPBE": 3.09, "ωB97M-V": 2.97}, {"member": "fluorinated α-Al₂O₃(0001), with 15.3 F per nm²", "note": "[Al with 1 C₂H₅] + C₂H₆ → [Al with 2 C₂H₅] + HF. Its own record lists a doubt.", "r²SCAN+rVV10": 3.58, "HSE06-D3(BJ)": 3.34, "rev-vdW-DF2": 3.43, "RPBE": 3.92, "ωB97M-V": 3.45}], "agreement": {"margin": 0.03, "all methods but RPBE": {"on_each_member's_sign": {"agree": 3, "disagree": 0}, "on_each_pair's_order": {"agree": 3, "disagree": 0}}, "all methods": {"on_each_member's_sign": {"agree": 3, "disagree": 0}, "on_each_pair's_order": {"agree": 3, "disagree": 0}}, "HSE06-D3(BJ) against r²SCAN+rVV10": {"on_each_member's_sign": {"agree": 3, "disagree": 0}, "on_each_pair's_order": {"agree": 3, "disagree": 0}, "mean_difference": -0.21, "mean_absolute_difference_as_percent_of_the_mean_size": 6.8, "mean_absolute_difference_in_changes_between_members_as_percent_of_their_mean_size": 5.0}, "rev-vdW-DF2 against r²SCAN+rVV10": {"on_each_member's_sign": {"agree": 3, "disagree": 0}, "on_each_pair's_order": {"agree": 3, "disagree": 0}, "mean_difference": -0.11, "mean_absolute_difference_as_percent_of_the_mean_size": 3.6, "mean_absolute_difference_in_changes_between_members_as_percent_of_their_mean_size": 10.9}, "ωB97M-V against r²SCAN+rVV10": {"on_each_member's_sign": {"agree": 3, "disagree": 0}, "on_each_pair's_order": {"agree": 3, "disagree": 0}, "mean_difference": -0.1, "mean_absolute_difference_as_percent_of_the_mean_size": 3.3, "mean_absolute_difference_in_changes_between_members_as_percent_of_their_mean_size": 5.9}, "RPBE against r²SCAN+rVV10": {"on_each_member's_sign": {"agree": 3, "disagree": 0}, "on_each_pair's_order": {"agree": 3, "disagree": 0}, "mean_difference": 0.183, "mean_absolute_difference_as_percent_of_the_mean_size": 6.0, "mean_absolute_difference_in_changes_between_members_as_percent_of_their_mean_size": 31.7}}}, {"quantity": "the energy for the atom to leave with its ligands, in eV", "methods_and_checks": ["A model of a step in thermal atomic layer etching. Materials and reagents are varied systematically, so this pair needn't be a known or workable etch. Each value is the energy of its equation's right side less the left, so a large positive one is a very unfavourable step. What isn't in square brackets is a gas. Each gas is the one written molecule, though some would condense or form dimers, as those of Al and Ga do strongly. Plane-wave PAW DFT, with no zero-point terms. Learned potentials proposed the structures, r²SCAN+rVV10 converged them, and any other method is a single point on those. RPBE has no dispersion term, so can put a state that dispersion binds, as it does a large adsorbed molecule, far too high. This sort missed our check against the temperatures at which chlorosilanes and TiCl₄ begin to etch fluoride powders, which tests only an order. Over 17 cases, the energy of an atom's whole removal from one flat face in r²SCAN+rVV10 put 28 of 38 like pairs (74%) in the measured order, where the mark was 75% and chance gives 50%. Those cases rest on seven slabs, and no other ligand or sort of surface was tested. With two or more ligands on the atom, one search alone can miss a far lower form. "], "members": [{"member": "amorphous Al₂O₃ with 7.2 F per nm²", "note": "[Al with 2 C₂H₅] → [vacancy] + AlF(C₂H₅)₂. With 2 C₂H₅, the Al atom has moved 2.7 Å from its site. By a learned potential, the surface with 2 C₂H₅ on its Al atom and 2 F fewer is metastable by about 0.3 eV. The whole face can rebuild to a lower form. Its own record lists a doubt.", "r²SCAN+rVV10": 2.9, "HSE06-D3(BJ)": 2.87, "rev-vdW-DF2": 2.47, "RPBE": 1.24, "ωB97M-V": 2.89}, {"member": "fluorinated α-Al₂O₃(0001), with 10.2 F per nm²", "note": "[Al with 2 C₂H₅] → [vacancy] + AlF(C₂H₅)₂. It starts from a rebuilt surface, 0.97 eV below the prepared one in r²SCAN+rVV10, in which the Al atom has moved 5.5 Å and has 3 F and 3 O as neighbours. With 2 C₂H₅, the Al atom has moved 2.1 Å from its place in the rebuilt surface. By a learned potential, the surface with 2 C₂H₅ on its Al atom and 2 F fewer is metastable by about 1.4 eV. Its own record lists a doubt.", "r²SCAN+rVV10": 3.19, "HSE06-D3(BJ)": 3.24, "rev-vdW-DF2": 2.8, "RPBE": 1.58, "ωB97M-V": 3.1}, {"member": "fluorinated α-Al₂O₃(0001), with 15.3 F per nm²", "note": "[Al with 2 C₂H₅] → [vacancy] + AlF(C₂H₅)₂. Its own record lists a doubt.", "r²SCAN+rVV10": 2.01, "HSE06-D3(BJ)": 1.97, "rev-vdW-DF2": 1.28, "RPBE": -1.13, "ωB97M-V": 1.96}], "agreement": {"margin": 0.03, "all methods but RPBE": {"on_each_member's_sign": {"agree": 3, "disagree": 0}, "on_each_pair's_order": {"agree": 3, "disagree": 0}}, "all methods": {"on_each_member's_sign": {"agree": 2, "disagree": 1}, "on_each_pair's_order": {"agree": 3, "disagree": 0}}, "HSE06-D3(BJ) against r²SCAN+rVV10": {"on_each_member's_sign": {"agree": 3, "disagree": 0}, "on_each_pair's_order": {"agree": 3, "disagree": 0}, "mean_difference": -0.00667, "mean_absolute_difference_as_percent_of_the_mean_size": 1.5, "mean_absolute_difference_in_changes_between_members_as_percent_of_their_mean_size": 7.6}, "rev-vdW-DF2 against r²SCAN+rVV10": {"on_each_member's_sign": {"agree": 3, "disagree": 0}, "on_each_pair's_order": {"agree": 3, "disagree": 0}, "mean_difference": -0.517, "mean_absolute_difference_as_percent_of_the_mean_size": 19.1, "mean_absolute_difference_in_changes_between_members_as_percent_of_their_mean_size": 28.8}, "ωB97M-V against r²SCAN+rVV10": {"on_each_member's_sign": {"agree": 3, "disagree": 0}, "on_each_pair's_order": {"agree": 3, "disagree": 0}, "mean_difference": -0.05, "mean_absolute_difference_as_percent_of_the_mean_size": 1.9, "mean_absolute_difference_in_changes_between_members_as_percent_of_their_mean_size": 6.8}, "RPBE against r²SCAN+rVV10": {"on_each_member's_sign": {"agree": 2, "disagree": 1}, "on_each_pair's_order": {"agree": 3, "disagree": 0}, "mean_difference": -2.14, "mean_absolute_difference_as_percent_of_the_mean_size": 79.1, "mean_absolute_difference_in_changes_between_members_as_percent_of_their_mean_size": 129.7}}}, {"quantity": "the energy of the whole removal from this site, in eV", "methods_and_checks": ["A model of a step in thermal atomic layer etching. Materials and reagents are varied systematically, so this pair needn't be a known or workable etch. Each value is the energy of its equation's right side less the left, so a large positive one is a very unfavourable step. What isn't in square brackets is a gas. Each gas is the one written molecule, though some would condense or form dimers, as those of Al and Ga do strongly. Plane-wave PAW DFT, with no zero-point terms. Learned potentials proposed the structures, r²SCAN+rVV10 converged them, and any other method is a single point on those. RPBE has no dispersion term, so can put a state that dispersion binds, as it does a large adsorbed molecule, far too high. This sort missed our check against the temperatures at which chlorosilanes and TiCl₄ begin to etch fluoride powders, which tests only an order. Over 17 cases, the energy of an atom's whole removal from one flat face in r²SCAN+rVV10 put 28 of 38 like pairs (74%) in the measured order, where the mark was 75% and chance gives 50%. Those cases rest on seven slabs, and no other ligand or sort of surface was tested. With two or more ligands on the atom, one search alone can miss a far lower form. "], "members": [{"member": "amorphous Al₂O₃ with 7.2 F per nm²", "note": "[surface] + 2 C₂H₆ → [vacancy] + AlF(C₂H₅)₂ + 2 HF. The whole face can rebuild to a lower form. Its own record lists a doubt.", "r²SCAN+rVV10": 7.33, "HSE06-D3(BJ)": 6.96, "rev-vdW-DF2": 6.57, "RPBE": 5.55, "ωB97M-V": 7.04}, {"member": "fluorinated α-Al₂O₃(0001), with 10.2 F per nm²", "note": "[surface] + 2 C₂H₆ → [vacancy] + AlF(C₂H₅)₂ + 2 HF. It starts from a rebuilt surface, 0.97 eV below the prepared one in r²SCAN+rVV10, in which the Al atom has moved 5.5 Å and has 3 F and 3 O as neighbours. Its own record lists a doubt.", "r²SCAN+rVV10": 8.46, "HSE06-D3(BJ)": 8.03, "rev-vdW-DF2": 7.7, "RPBE": 6.66, "ωB97M-V": 8.18}, {"member": "fluorinated α-Al₂O₃(0001), with 15.3 F per nm²", "note": "[surface] + 2 C₂H₆ → [vacancy] + AlF(C₂H₅)₂ + 2 HF. Its own record lists a doubt.", "r²SCAN+rVV10": 8.87, "HSE06-D3(BJ)": 8.35, "rev-vdW-DF2": 7.82, "RPBE": 6.24, "ωB97M-V": 8.55}], "agreement": {"margin": 0.03, "all methods but RPBE": {"on_each_member's_sign": {"agree": 3, "disagree": 0}, "on_each_pair's_order": {"agree": 3, "disagree": 0}}, "all methods": {"on_each_member's_sign": {"agree": 3, "disagree": 0}, "on_each_pair's_order": {"agree": 2, "disagree": 1}}, "HSE06-D3(BJ) against r²SCAN+rVV10": {"on_each_member's_sign": {"agree": 3, "disagree": 0}, "on_each_pair's_order": {"agree": 3, "disagree": 0}, "mean_difference": -0.44, "mean_absolute_difference_as_percent_of_the_mean_size": 5.4, "mean_absolute_difference_in_changes_between_members_as_percent_of_their_mean_size": 9.7}, "rev-vdW-DF2 against r²SCAN+rVV10": {"on_each_member's_sign": {"agree": 3, "disagree": 0}, "on_each_pair's_order": {"agree": 3, "disagree": 0}, "mean_difference": -0.857, "mean_absolute_difference_as_percent_of_the_mean_size": 10.4, "mean_absolute_difference_in_changes_between_members_as_percent_of_their_mean_size": 18.8}, "ωB97M-V against r²SCAN+rVV10": {"on_each_member's_sign": {"agree": 3, "disagree": 0}, "on_each_pair's_order": {"agree": 3, "disagree": 0}, "mean_difference": -0.297, "mean_absolute_difference_as_percent_of_the_mean_size": 3.6, "mean_absolute_difference_in_changes_between_members_as_percent_of_their_mean_size": 2.6}, "RPBE against r²SCAN+rVV10": {"on_each_member's_sign": {"agree": 3, "disagree": 0}, "on_each_pair's_order": {"agree": 2, "disagree": 1}, "mean_difference": -2.07, "mean_absolute_difference_as_percent_of_the_mean_size": 25.2, "mean_absolute_difference_in_changes_between_members_as_percent_of_their_mean_size": 55.2}}}, {"quantity": "the energy to take up the last ligand from another reagent, in eV", "methods_and_checks": ["A model of a step in thermal atomic layer etching. Materials and reagents are varied systematically, so this pair needn't be a known or workable etch. Each value is the energy of its equation's right side less the left, so a large positive one is a very unfavourable step. What isn't in square brackets is a gas. Each gas is the one written molecule, though some would condense or form dimers, as those of Al and Ga do strongly. Plane-wave PAW DFT, with no zero-point terms. Learned potentials proposed the structures, r²SCAN+rVV10 converged them, and any other method is a single point on those. RPBE has no dispersion term, so can put a state that dispersion binds, as it does a large adsorbed molecule, far too high. This sort missed our check against the temperatures at which chlorosilanes and TiCl₄ begin to etch fluoride powders, which tests only an order. Over 17 cases, the energy of an atom's whole removal from one flat face in r²SCAN+rVV10 put 28 of 38 like pairs (74%) in the measured order, where the mark was 75% and chance gives 50%. Those cases rest on seven slabs, and no other ligand or sort of surface was tested. With two or more ligands on the atom, one search alone can miss a far lower form. "], "members": [{"member": "amorphous Al₂O₃ with 7.2 F per nm²", "note": "[Al with 1 C₂H₅] + Zn(C₂H₅)₂ → [Al with 2 C₂H₅] + ZnF(C₂H₅). With 1 C₂H₅, the Al atom has moved 2.9 Å from its site. With 2 C₂H₅, the Al atom has moved 2.7 Å from its site. By a learned potential, the surface with 2 C₂H₅ on its Al atom and 2 F fewer is metastable by about 0.3 eV. The whole face can rebuild to a lower form. Its own record lists a doubt.", "r²SCAN+rVV10": 1.25, "HSE06-D3(BJ)": 1.16, "rev-vdW-DF2": 1.26, "RPBE": 1.48, "ωB97M-V": 1.24}, {"member": "fluorinated α-Al₂O₃(0001), with 10.2 F per nm²", "note": "[Al with 1 C₂H₅] + Zn(C₂H₅)₂ → [Al with 2 C₂H₅] + ZnF(C₂H₅). It starts from a rebuilt surface, 0.97 eV below the prepared one in r²SCAN+rVV10, in which the Al atom has moved 5.5 Å and has 3 F and 3 O as neighbours. With 1 C₂H₅, 1 of the surface's own F has gone to a new site, and that state's energy includes this, on which the methods can differ much. With 2 C₂H₅, the Al atom has moved 2.1 Å from its place in the rebuilt surface. By a learned potential, the surface with 2 C₂H₅ on its Al atom and 2 F fewer is metastable by about 1.4 eV. Its own record lists a doubt.", "r²SCAN+rVV10": 1.75, "HSE06-D3(BJ)": 1.65, "rev-vdW-DF2": 1.67, "RPBE": 1.8, "ωB97M-V": 1.71}, {"member": "fluorinated α-Al₂O₃(0001), with 15.3 F per nm²", "note": "[Al with 1 C₂H₅] + Zn(C₂H₅)₂ → [Al with 2 C₂H₅] + ZnF(C₂H₅). Its own record lists a doubt.", "r²SCAN+rVV10": 2.26, "HSE06-D3(BJ)": 2.12, "rev-vdW-DF2": 2.16, "RPBE": 2.64, "ωB97M-V": 2.18}], "agreement": {"margin": 0.03, "all methods but RPBE": {"on_each_member's_sign": {"agree": 3, "disagree": 0}, "on_each_pair's_order": {"agree": 3, "disagree": 0}}, "all methods": {"on_each_member's_sign": {"agree": 3, "disagree": 0}, "on_each_pair's_order": {"agree": 3, "disagree": 0}}, "HSE06-D3(BJ) against r²SCAN+rVV10": {"on_each_member's_sign": {"agree": 3, "disagree": 0}, "on_each_pair's_order": {"agree": 3, "disagree": 0}, "mean_difference": -0.11, "mean_absolute_difference_as_percent_of_the_mean_size": 6.3, "mean_absolute_difference_in_changes_between_members_as_percent_of_their_mean_size": 5.0}, "rev-vdW-DF2 against r²SCAN+rVV10": {"on_each_member's_sign": {"agree": 3, "disagree": 0}, "on_each_pair's_order": {"agree": 3, "disagree": 0}, "mean_difference": -0.0567, "mean_absolute_difference_as_percent_of_the_mean_size": 3.6, "mean_absolute_difference_in_changes_between_members_as_percent_of_their_mean_size": 10.9}, "ωB97M-V against r²SCAN+rVV10": {"on_each_member's_sign": {"agree": 3, "disagree": 0}, "on_each_pair's_order": {"agree": 3, "disagree": 0}, "mean_difference": -0.0433, "mean_absolute_difference_as_percent_of_the_mean_size": 2.5, "mean_absolute_difference_in_changes_between_members_as_percent_of_their_mean_size": 6.9}, "RPBE against r²SCAN+rVV10": {"on_each_member's_sign": {"agree": 3, "disagree": 0}, "on_each_pair's_order": {"agree": 3, "disagree": 0}, "mean_difference": 0.22, "mean_absolute_difference_as_percent_of_the_mean_size": 12.5, "mean_absolute_difference_in_changes_between_members_as_percent_of_their_mean_size": 32.7}}}, {"quantity": "the energy of the whole removal from this site by that reagent, in eV", "methods_and_checks": ["A model of a step in thermal atomic layer etching. Materials and reagents are varied systematically, so this pair needn't be a known or workable etch. Each value is the energy of its equation's right side less the left, so a large positive one is a very unfavourable step. What isn't in square brackets is a gas. Each gas is the one written molecule, though some would condense or form dimers, as those of Al and Ga do strongly. Plane-wave PAW DFT, with no zero-point terms. Learned potentials proposed the structures, r²SCAN+rVV10 converged them, and any other method is a single point on those. RPBE has no dispersion term, so can put a state that dispersion binds, as it does a large adsorbed molecule, far too high. This sort missed our check against the temperatures at which chlorosilanes and TiCl₄ begin to etch fluoride powders, which tests only an order. Over 17 cases, the energy of an atom's whole removal from one flat face in r²SCAN+rVV10 put 28 of 38 like pairs (74%) in the measured order, where the mark was 75% and chance gives 50%. Those cases rest on seven slabs, and no other ligand or sort of surface was tested. With two or more ligands on the atom, one search alone can miss a far lower form. "], "members": [{"member": "amorphous Al₂O₃ with 7.2 F per nm²", "note": "[surface] + 2 Zn(C₂H₅)₂ → [vacancy] + AlF(C₂H₅)₂ + 2 ZnF(C₂H₅). The whole face can rebuild to a lower form. Its own record lists a doubt.", "r²SCAN+rVV10": 4.69, "HSE06-D3(BJ)": 4.52, "rev-vdW-DF2": 4.04, "RPBE": 2.98, "ωB97M-V": 4.51}, {"member": "fluorinated α-Al₂O₃(0001), with 10.2 F per nm²", "note": "[surface] + 2 Zn(C₂H₅)₂ → [vacancy] + AlF(C₂H₅)₂ + 2 ZnF(C₂H₅). It starts from a rebuilt surface, 0.97 eV below the prepared one in r²SCAN+rVV10, in which the Al atom has moved 5.5 Å and has 3 F and 3 O as neighbours. Its own record lists a doubt.", "r²SCAN+rVV10": 5.83, "HSE06-D3(BJ)": 5.6, "rev-vdW-DF2": 5.17, "RPBE": 4.09, "ωB97M-V": 5.66}, {"member": "fluorinated α-Al₂O₃(0001), with 15.3 F per nm²", "note": "[surface] + 2 Zn(C₂H₅)₂ → [vacancy] + AlF(C₂H₅)₂ + 2 ZnF(C₂H₅). Its own record lists a doubt.", "r²SCAN+rVV10": 6.23, "HSE06-D3(BJ)": 5.91, "rev-vdW-DF2": 5.29, "RPBE": 3.68, "ωB97M-V": 6.02}], "agreement": {"margin": 0.03, "all methods but RPBE": {"on_each_member's_sign": {"agree": 3, "disagree": 0}, "on_each_pair's_order": {"agree": 3, "disagree": 0}}, "all methods": {"on_each_member's_sign": {"agree": 3, "disagree": 0}, "on_each_pair's_order": {"agree": 2, "disagree": 1}}, "HSE06-D3(BJ) against r²SCAN+rVV10": {"on_each_member's_sign": {"agree": 3, "disagree": 0}, "on_each_pair's_order": {"agree": 3, "disagree": 0}, "mean_difference": -0.24, "mean_absolute_difference_as_percent_of_the_mean_size": 4.3, "mean_absolute_difference_in_changes_between_members_as_percent_of_their_mean_size": 9.7}, "rev-vdW-DF2 against r²SCAN+rVV10": {"on_each_member's_sign": {"agree": 3, "disagree": 0}, "on_each_pair's_order": {"agree": 3, "disagree": 0}, "mean_difference": -0.75, "mean_absolute_difference_as_percent_of_the_mean_size": 13.4, "mean_absolute_difference_in_changes_between_members_as_percent_of_their_mean_size": 18.8}, "ωB97M-V against r²SCAN+rVV10": {"on_each_member's_sign": {"agree": 3, "disagree": 0}, "on_each_pair's_order": {"agree": 3, "disagree": 0}, "mean_difference": -0.187, "mean_absolute_difference_as_percent_of_the_mean_size": 3.3, "mean_absolute_difference_in_changes_between_members_as_percent_of_their_mean_size": 2.6}, "RPBE against r²SCAN+rVV10": {"on_each_member's_sign": {"agree": 3, "disagree": 0}, "on_each_pair's_order": {"agree": 2, "disagree": 1}, "mean_difference": -2.0, "mean_absolute_difference_as_percent_of_the_mean_size": 35.8, "mean_absolute_difference_in_changes_between_members_as_percent_of_their_mean_size": 54.5}}}]}